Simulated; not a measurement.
{"series": "Responses to fields and strains: ZrO2 with n Sn on cation sites and 1 uncompensated anion vacancy, in a cell of 32 formula units, stress-free", "what_changes": "the number n", "about": "These values are gathered from the members' own records, and the series may have further members that aren't given here. A pair of members is compared in the methods that have both. The methods disagree on it if two put it in opposite orders, each by more than any stated margin, and it's otherwise too close to tell if one is within that margin. Signs are counted likewise. A percentage is null where the mean size is within the margin. Agreement between methods doesn't show that they're right.", "quantities": [{"quantity": "the polar phase's mean static permittivity", "methods_and_checks": ["DFT, for one domain at 0 K, from structures that the learned potential PET-MAD proposed. Each functional has its own relaxations. Against measurements, the static permittivity of stress-free cells in r²SCAN+rVV10 had errors of −31 to +145% (8 values) in HfO2 and its alloys and −11 to +27% (6 values) in ZrO2 and its alloys."], "members": [{"member": "n = 0 (Zr32O63)", "r²SCAN+rVV10": 25.0, "r²SCAN": 25.8, "PBEsol": 26.3, "LDA": 24.5, "HSE06": 24.7}, {"member": "n = 1 (Zr31SnO63)", "r²SCAN+rVV10": 25.6, "r²SCAN": 26.4, "PBEsol": 26.9, "LDA": 25.2, "HSE06": 25.4}, {"member": "n = 2 (Zr30Sn2O63)", "r²SCAN+rVV10": 25.6, "r²SCAN": 26.5, "PBEsol": 27.0, "LDA": 25.2, "HSE06": 25.5}], "agreement": {"margin": 0.3, "all methods": {"on_each_member's_sign": {"agree": 3, "disagree": 0}, "on_each_pair's_order": {"agree": 2, "disagree": 0, "too_close_to_tell": 1}}, "r²SCAN against r²SCAN+rVV10": {"on_each_member's_sign": {"agree": 3, "disagree": 0}, "on_each_pair's_order": {"agree": 2, "disagree": 0, "too_close_to_tell": 1}, "mean_difference": 0.833, "mean_absolute_difference_as_percent_of_the_mean_size": 3.3, "mean_absolute_difference_in_changes_between_members_as_percent_of_their_mean_size": 16.7}, "PBEsol against r²SCAN+rVV10": {"on_each_member's_sign": {"agree": 3, "disagree": 0}, "on_each_pair's_order": {"agree": 2, "disagree": 0, "too_close_to_tell": 1}, "mean_difference": 1.33, "mean_absolute_difference_as_percent_of_the_mean_size": 5.2, "mean_absolute_difference_in_changes_between_members_as_percent_of_their_mean_size": 16.7}, "LDA against r²SCAN+rVV10": {"on_each_member's_sign": {"agree": 3, "disagree": 0}, "on_each_pair's_order": {"agree": 2, "disagree": 0, "too_close_to_tell": 1}, "mean_difference": -0.433, "mean_absolute_difference_as_percent_of_the_mean_size": 1.7, "mean_absolute_difference_in_changes_between_members_as_percent_of_their_mean_size": 16.7}, "HSE06 against r²SCAN+rVV10": {"on_each_member's_sign": {"agree": 3, "disagree": 0}, "on_each_pair's_order": {"agree": 2, "disagree": 0, "too_close_to_tell": 1}, "mean_difference": -0.2, "mean_absolute_difference_as_percent_of_the_mean_size": 0.8, "mean_absolute_difference_in_changes_between_members_as_percent_of_their_mean_size": 33.3}}}, {"quantity": "the polar phase's e33, in C/m²", "methods_and_checks": ["DFT, for one domain at 0 K, from structures that the learned potential PET-MAD proposed. Each functional has its own relaxations. Signs are for an axis along the polarisation, as counted from the fluorite structure. This quantity wasn't checked against measurements in HfO2 or ZrO2."], "members": [{"member": "n = 0 (Zr32O63)", "r²SCAN+rVV10": -1.85, "r²SCAN": -1.65, "PBEsol": -1.74, "LDA": -1.99, "HSE06": -1.56}, {"member": "n = 1 (Zr31SnO63)", "r²SCAN+rVV10": -1.5, "r²SCAN": -1.29, "PBEsol": -1.41, "LDA": -1.67, "HSE06": -1.19}, {"member": "n = 2 (Zr30Sn2O63)", "r²SCAN+rVV10": -1.67, "r²SCAN": -1.49, "PBEsol": -1.54, "LDA": -1.75, "HSE06": -1.37}], "agreement": {"margin": 0.015, "all methods": {"on_each_member's_sign": {"agree": 3, "disagree": 0}, "on_each_pair's_order": {"agree": 3, "disagree": 0}}, "r²SCAN against r²SCAN+rVV10": {"on_each_member's_sign": {"agree": 3, "disagree": 0}, "on_each_pair's_order": {"agree": 3, "disagree": 0}, "mean_difference": 0.197, "mean_absolute_difference_as_percent_of_the_mean_size": 11.8, "mean_absolute_difference_in_changes_between_members_as_percent_of_their_mean_size": 8.6}, "PBEsol against r²SCAN+rVV10": {"on_each_member's_sign": {"agree": 3, "disagree": 0}, "on_each_pair's_order": {"agree": 3, "disagree": 0}, "mean_difference": 0.11, "mean_absolute_difference_as_percent_of_the_mean_size": 6.6, "mean_absolute_difference_in_changes_between_members_as_percent_of_their_mean_size": 11.4}, "LDA against r²SCAN+rVV10": {"on_each_member's_sign": {"agree": 3, "disagree": 0}, "on_each_pair's_order": {"agree": 3, "disagree": 0}, "mean_difference": -0.13, "mean_absolute_difference_as_percent_of_the_mean_size": 7.8, "mean_absolute_difference_in_changes_between_members_as_percent_of_their_mean_size": 25.7}, "HSE06 against r²SCAN+rVV10": {"on_each_member's_sign": {"agree": 3, "disagree": 0}, "on_each_pair's_order": {"agree": 3, "disagree": 0}, "mean_difference": 0.3, "mean_absolute_difference_as_percent_of_the_mean_size": 17.9, "mean_absolute_difference_in_changes_between_members_as_percent_of_their_mean_size": 5.7}}}, {"quantity": "the polar phase's d33 with its plane clamped, in pm/V", "methods_and_checks": ["DFT, for one domain at 0 K, from structures that the learned potential PET-MAD proposed. Each functional has its own relaxations. Signs are for an axis along the polarisation, as counted from the fluorite structure. This quantity wasn't checked against measurements in HfO2 or ZrO2."], "members": [{"member": "n = 0 (Zr32O63)", "r²SCAN+rVV10": -5.21, "r²SCAN": -4.55, "PBEsol": -5.05, "LDA": -5.67, "HSE06": -4.09}, {"member": "n = 1 (Zr31SnO63)", "r²SCAN+rVV10": -4.16, "r²SCAN": -3.53, "PBEsol": -4.04, "LDA": -4.65, "HSE06": -3.14}, {"member": "n = 2 (Zr30Sn2O63)", "r²SCAN+rVV10": -4.7, "r²SCAN": -4.19, "PBEsol": -4.5, "LDA": -4.92, "HSE06": -3.7}], "agreement": {"margin": 0.05, "all methods": {"on_each_member's_sign": {"agree": 3, "disagree": 0}, "on_each_pair's_order": {"agree": 3, "disagree": 0}}, "r²SCAN against r²SCAN+rVV10": {"on_each_member's_sign": {"agree": 3, "disagree": 0}, "on_each_pair's_order": {"agree": 3, "disagree": 0}, "mean_difference": 0.6, "mean_absolute_difference_as_percent_of_the_mean_size": 12.8, "mean_absolute_difference_in_changes_between_members_as_percent_of_their_mean_size": 14.3}, "PBEsol against r²SCAN+rVV10": {"on_each_member's_sign": {"agree": 3, "disagree": 0}, "on_each_pair's_order": {"agree": 3, "disagree": 0}, "mean_difference": 0.16, "mean_absolute_difference_as_percent_of_the_mean_size": 3.4, "mean_absolute_difference_in_changes_between_members_as_percent_of_their_mean_size": 7.6}, "LDA against r²SCAN+rVV10": {"on_each_member's_sign": {"agree": 3, "disagree": 0}, "on_each_pair's_order": {"agree": 3, "disagree": 0}, "mean_difference": -0.39, "mean_absolute_difference_as_percent_of_the_mean_size": 8.3, "mean_absolute_difference_in_changes_between_members_as_percent_of_their_mean_size": 25.7}, "HSE06 against r²SCAN+rVV10": {"on_each_member's_sign": {"agree": 3, "disagree": 0}, "on_each_pair's_order": {"agree": 3, "disagree": 0}, "mean_difference": 1.05, "mean_absolute_difference_as_percent_of_the_mean_size": 22.3, "mean_absolute_difference_in_changes_between_members_as_percent_of_their_mean_size": 11.4}}}, {"quantity": "the tetragonal phase's mean static permittivity", "methods_and_checks": ["DFT, for one domain at 0 K, from structures that the learned potential PET-MAD proposed. Each functional has its own relaxations. Against measurements, the static permittivity of stress-free cells in r²SCAN+rVV10 had errors of −31 to +145% (8 values) in HfO2 and its alloys and −11 to +27% (6 values) in ZrO2 and its alloys."], "members": [{"member": "n = 0 (Zr32O63)", "r²SCAN+rVV10": 48.5, "r²SCAN": 55.8, "PBEsol": 52.2, "LDA": 41.1, "HSE06": 51.6}, {"member": "n = 1 (Zr31SnO63)", "r²SCAN+rVV10": 47.3, "r²SCAN": 54.3, "PBEsol": 50.4, "LDA": 39.6, "HSE06": 51.8}, {"member": "n = 2 (Zr30Sn2O63)", "note": "In HSE06 the tetragonal cell has distorted with the cell's own period, and only 69% of the Hf and Zr that could have eight bonds keep them. That can halve its permittivity. The other methods are in a less distorted form.", "r²SCAN+rVV10": 48.0, "r²SCAN": 53.9, "PBEsol": 51.8, "LDA": 40.9, "HSE06": 38.0}], "agreement": {"margin": 0.4, "all methods": {"on_each_member's_sign": {"agree": 3, "disagree": 0}, "on_each_pair's_order": {"agree": 0, "disagree": 1, "too_close_to_tell": 2}}, "r²SCAN against r²SCAN+rVV10": {"on_each_member's_sign": {"agree": 3, "disagree": 0}, "on_each_pair's_order": {"agree": 2, "disagree": 0, "too_close_to_tell": 1}, "mean_difference": 6.73, "mean_absolute_difference_as_percent_of_the_mean_size": 14.0, "mean_absolute_difference_in_changes_between_members_as_percent_of_their_mean_size": 116.7}, "PBEsol against r²SCAN+rVV10": {"on_each_member's_sign": {"agree": 3, "disagree": 0}, "on_each_pair's_order": {"agree": 2, "disagree": 0, "too_close_to_tell": 1}, "mean_difference": 3.53, "mean_absolute_difference_as_percent_of_the_mean_size": 7.4, "mean_absolute_difference_in_changes_between_members_as_percent_of_their_mean_size": 58.3}, "LDA against r²SCAN+rVV10": {"on_each_member's_sign": {"agree": 3, "disagree": 0}, "on_each_pair's_order": {"agree": 2, "disagree": 0, "too_close_to_tell": 1}, "mean_difference": -7.4, "mean_absolute_difference_as_percent_of_the_mean_size": 15.4, "mean_absolute_difference_in_changes_between_members_as_percent_of_their_mean_size": 50.0}, "HSE06 against r²SCAN+rVV10": {"on_each_member's_sign": {"agree": 3, "disagree": 0}, "on_each_pair's_order": {"agree": 1, "disagree": 1, "too_close_to_tell": 1}, "mean_difference": -0.8, "mean_absolute_difference_as_percent_of_the_mean_size": 12.2, "mean_absolute_difference_in_changes_between_members_as_percent_of_their_mean_size": 1208.3}}}, {"quantity": "the monoclinic phase's mean static permittivity", "methods_and_checks": ["DFT, for one domain at 0 K, from structures that the learned potential PET-MAD proposed. Each functional has its own relaxations. Against measurements, the static permittivity of stress-free cells in r²SCAN+rVV10 had errors of −31 to +145% (8 values) in HfO2 and its alloys and −11 to +27% (6 values) in ZrO2 and its alloys."], "members": [{"member": "n = 0 (Zr32O63)", "r²SCAN+rVV10": 19.9, "r²SCAN": 20.1, "PBEsol": 20.7, "LDA": 19.6, "HSE06": 19.2}, {"member": "n = 1 (Zr31SnO63)", "r²SCAN+rVV10": 20.6, "r²SCAN": 20.9, "PBEsol": 21.5, "LDA": 20.3, "HSE06": 20.0}, {"member": "n = 2 (Zr30Sn2O63)", "r²SCAN+rVV10": 20.4, "r²SCAN": 20.7, "PBEsol": 21.4, "LDA": 20.3, "HSE06": 19.9}], "agreement": {"margin": 0.2, "all methods": {"on_each_member's_sign": {"agree": 3, "disagree": 0}, "on_each_pair's_order": {"agree": 2, "disagree": 0, "too_close_to_tell": 1}}, "r²SCAN against r²SCAN+rVV10": {"on_each_member's_sign": {"agree": 3, "disagree": 0}, "on_each_pair's_order": {"agree": 2, "disagree": 0, "too_close_to_tell": 1}, "mean_difference": 0.267, "mean_absolute_difference_as_percent_of_the_mean_size": 1.3, "mean_absolute_difference_in_changes_between_members_as_percent_of_their_mean_size": 14.3}, "PBEsol against r²SCAN+rVV10": {"on_each_member's_sign": {"agree": 3, "disagree": 0}, "on_each_pair's_order": {"agree": 2, "disagree": 0, "too_close_to_tell": 1}, "mean_difference": 0.9, "mean_absolute_difference_as_percent_of_the_mean_size": 4.4, "mean_absolute_difference_in_changes_between_members_as_percent_of_their_mean_size": 28.6}, "LDA against r²SCAN+rVV10": {"on_each_member's_sign": {"agree": 3, "disagree": 0}, "on_each_pair's_order": {"agree": 2, "disagree": 0, "too_close_to_tell": 1}, "mean_difference": -0.233, "mean_absolute_difference_as_percent_of_the_mean_size": 1.1, "mean_absolute_difference_in_changes_between_members_as_percent_of_their_mean_size": 28.6}, "HSE06 against r²SCAN+rVV10": {"on_each_member's_sign": {"agree": 3, "disagree": 0}, "on_each_pair's_order": {"agree": 2, "disagree": 0, "too_close_to_tell": 1}, "mean_difference": -0.6, "mean_absolute_difference_as_percent_of_the_mean_size": 3.0, "mean_absolute_difference_in_changes_between_members_as_percent_of_their_mean_size": 28.6}}}]}